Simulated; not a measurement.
{"formula": "Sc5Si3", "space_group": "I4/mcm", "property": "electric field gradients and quadrupole couplings", "method": {"name": "r²SCAN", "program": "dft", "known_error": "In our tests on 74 crystals, none a known magnet or with a U, 83 quadrupole couplings lay typically 10% from the measured ones, but small ones can be far off, and in four salts with nearly degenerate d orbitals Fe's Mössbauer splittings were mostly 1.6 to 3 times too large."}, "notes": ["The gradients are for atoms at rest. Vzz is the tensor's principal value of largest size. A coupling is the size of eQVzz/h, for the isotope's tabulated quadrupole moment Q (Stone, IAEA, INDC(NDS)-0833, 2021). A site's number counts its element's sites in the structure's order.", "The gradients are those of the magnetic state, whose order, uneven filling of the orbitals or slight distortion can give a site a gradient or an asymmetry that the structure's symmetry forbids. Where it makes a site's atoms differ, the largest is given. An NQR line leaves out the hyperfine field of that order, which would split it."], "caution": "Some of these results are doubtful; see the notes after them.", "structure": {"cell": {"a": 10.64, "c": 5.433}, "sites": [["Sc", "4b", 0, 0.5, 0.25], ["Sc", "16k", 0.0821, 0.2152, 0], ["Si", "4a", 0, 0, 0.25], ["Si", "8h", 0.1591, 0.6591, 0]], "relaxed_in": "r²SCAN", "starting_structure": "a calculated one from the Alexandria database"}, "values": {"sites": {"Sc1": {"Vzz_1e21_V_per_m2": 3.76, "asymmetry": 0.0, "Vzz_axis": "along c (towards a neighbouring Sc)", "isotope": "45Sc", "quadrupole_coupling_size_MHz": 20.0, "highest_NQR_line_MHz": 4.28}, "Sc2": {"Vzz_1e21_V_per_m2": 1.64, "asymmetry": 0.64, "Vzz_axis": "along c", "isotope": "45Sc", "quadrupole_coupling_size_MHz": 8.74, "highest_NQR_line_MHz": 1.79}, "Si1": {"Vzz_1e21_V_per_m2": 4.8, "asymmetry": 0.0}, "Si2": {"Vzz_1e21_V_per_m2": -2.84, "asymmetry": 0.63}}}, "ground_state": {"method": "r²SCAN", "program": "dft", "energy_above_hull_meV_per_atom": 52, "magnetic_order": "ferromagnetic"}, "notes_on_the_results": {"notes": ["At Si1 and Si2, a coarser mesh of k-points may change the gradient by up to a quarter, or by 0.04 × 10²¹ V/m² where it is small.", "The remaining notes are on the crystal's structure and ground state.", "The crystal lies 52 meV per atom above another structure of this formula, one from the Materials Project in space group P6_3/mcm.", "DFT often gives a metal weak moments that the real one lacks, so this one's may not be real."]}, "run_times": {"this_property": ["r²SCAN single point with electric field gradients, 2 runs (16 atoms, spin-polarised): 33 s (320 k-points) and 53 s (648 k-points) on 16 vCPUs (AMD EPYC)."]}}